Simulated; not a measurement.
{"fragment": "MoBr4", "formula": "MoBr4", "covered_by": "I*, 6 in the cell, or 5.3 a nm²", "face": "Mo(110)", "about": "Part of a network of reactions for the thermal atomic layer deposition of Mo on itself. The slab was cut from the crystal at rev-vdW-DF2's lattice (a = 3.149 Å), and is 6.7 Å thick, with its lowest 50% of atoms held. In rev-vdW-DF2's tests of this slab with Cl, CO and an adatom, a finer k-mesh than the energies' moved an energy of adsorption by up to 0.03 eV (1.5%), a wider cell (where the site was the same) by 0.02 eV (0.8%), and more held layers by 0.02 eV (0.9%), where the percentages are of those energies' mean size. ", "method": "Plane-wave PAW DFT in our DFT code. rev-vdW-DF2 made the structures and vibrations, from starts that learned potentials proposed, and r²SCAN+rVV10, optB88-vdW and RPBE are single points on those structures. optB88-vdW is close kin to rev-vdW-DF2, so their agreement shows little. RPBE has no dispersion, so it binds large fragments too weakly, to the slab and to each other. A star marks what is adsorbed. Energies are electronic, with no zero-point energy unless they say so. PET-MAD ran with D3 dispersion. The slab is Mo64, with its lowest 32 atoms held, in a cell of 1.12 nm² by 25 Å, with a dipole correction. Its k-mesh is 2×2 shifted for structures and 3×3 for energies, which are extrapolated from a Gaussian smearing of 0.2 eV. Each energy had a search for lower electronic states. rev-vdW-DF2's also tested for a magnet, and the other methods have spin only where it found one. In a bond or a structure the slab's atoms are marked (s) and the layer's (l), and z is from the slab's highest atom under the layer alone. Atoms count as bonded within 1.22 times the sum of their covalent radii plus 0.1 Å, and hollows of different stacking aren't told apart. Wavenumbers are with the slab held still, so by the reduced mass the stretch of a bond to one of its atoms is too low, by up to about half where that atom is much the lighter. The layer is held still too, so the stretch of a heavy atom's bond to one of its light atoms can be several times too low. The layer's copies are spectators, and whatever the equation names is added to them. Every structure has that same count, which stay whole on the slab but are arranged anew, and its energy is taken against the layer alone, as its own search arranged it, which needn't be the lowest way. What is added can squeeze the spectators into the rest of a small cell, which can cost more than on a wide face at this coverage. Only a metal atom that is added, bare or in a complex, may bond to spectators, and not if one of its ligands is their like. Any other bond to one counts as another species, and so as another step. Whether such a layer would form, or last at a process's temperature, isn't tested here.", "the_layer_alone_in_rev-vdW-DF2": {"copies_by_their_bonds": {"I to 3 Mo": 6}}, "known_errors": ["Against 9 binding energies of H, O and small molecules on Ru, Rh and Ir, derived from measurements, the mean absolute error was 0.33 eV (29% of the mean size) in rev-vdW-DF2, 0.49 (43%) in r²SCAN+rVV10, 0.33 (29%) in optB88-vdW and 0.29 (25%) in RPBE. In rev-vdW-DF2, all of them were too strong. RPBE's error is mostly that of NH₃ and two alkanes, which it binds too weakly or not at all. In rev-vdW-DF2, 7 differences between them of over 0.2 eV (0.61 on average) were 25% off, and 100% had the right sign. So rev-vdW-DF2 missed our pass mark (0.2 eV and 25%, with differences under 50% off and 85% right in sign). Trends between faces are barely tested. No measured case had a halogen, a precursor or a large ligand, or was on Mo or a compound.", "In all 26 whole reactions that were checked against tabulated enthalpies (of metal halides, carbonyls and RuO₄), all four methods put the way from the gaseous precursor to the film too far uphill, by a mean 1.6 to 1.9 eV a molecule (47% to 57% of the mean size). Their spread doesn't show this error, and how it's shared among the steps is unknown.", "That check is of clean faces. Among spectators only two values were checked, water's binding among O on Ru and CO's barrier to burning among O on Rh (with 0.44 of a layer, against the measured 0.5), and the mean absolute error was 0.18 eV (20% of the mean size) in rev-vdW-DF2, 0.33 (37%) in r²SCAN+rVV10, 0.18 (21%) in optB88-vdW and 0.27 (30%) in RPBE. These are too few for a pass.", "A lower arrangement may exist. A fragment that is no step's reactant has seldom had such a start.", "Of 161 random states and tops on covered faces, a search twice as long from another seed found one lower by over 0.1 eV for 29 (18%), by 1.12 eV at most, and only a higher one for 25. It found one for 1 of the 2 that had none.", "In 14 random cases with no spin in the narrower cells, VASP's r²SCAN+rVV10 gave the saddles' heights over their two ends within 0.008 eV of this program's on average (1.0% of their mean size), and 0.04 eV at worst."], "search": "The learned potential PET-MAD relaxed 56 starts, and then 32 changes to the lowest. The starts brought the free molecule down onto the layer or into a hole in it, or took its poses from the clean face, so a lower form may lie behind a barrier. One more had DFT's state on the clean face, held while the spectators settled. Some were set aside, as two spectators came within bonding distance (1 start); it bonded to a spectator (1 start); a spectator rose out of contact with the slab (1 start). Another learned potential relaxed the lowest again. DFT relaxed 5 of the proposed structures.", "reaction": "MoBr4(g) → MoBr4*", "its_energy_eV": {"covered": {"rev-vdW-DF2": -3.2, "r²SCAN+rVV10": -3.27, "optB88-vdW": -2.97, "RPBE": -0.43, "range": "2.84 eV, 115% of their mean size (0.30 eV without RPBE)", "signs": "agree"}, "clean": {"rev-vdW-DF2": -6.38, "r²SCAN+rVV10": -6.63, "optB88-vdW": -6.23, "RPBE": -4.08}}, "rise_from_the_clean_face_eV": {"rev-vdW-DF2": 3.18, "r²SCAN+rVV10": 3.35, "optB88-vdW": 3.26, "RPBE": 3.65, "range": "0.47 eV, 14% of their mean size (0.17 eV without RPBE)", "signs": "agree"}, "entrance": "PET-MAD pressed the molecule through the layer onto the slab and lifted it off in several ways, and DFT relaxed only the highest point of the lowest one or two, with the height of its centre held and springs that keep its bonds from stretching far, which can raise it. A point whose layer then moved by over 0.8 Å is passed over, so the easiest way in may be lower. It lay 2.9 Å from the slab, and at -0.65 eV against the free molecule in rev-vdW-DF2. So no clear barrier over the gas was seen, but the potential may hide one further in.", "in_rev-vdW-DF2": {"bonded": "Mo to 4 Mo; Br to 1 Mo (×2); Br to 2 Mo; Mo to a spectator's I", "bonded_on_the_clean_face": "Mo to 3 Mo; Br to 3 Mo (×3); Br to 2 Mo", "bonds_to_the_slab_Å": {"Mo1–Mo(s)": [2.73, 2.75, 3.06, 3.08], "Br2–Mo(s)": [2.58], "Br3–Mo(s)": [2.61, 2.94], "Br4–Mo(s)": [2.58]}, "own_bonds_Å": {"Mo1–Br2": 2.56, "Mo1–Br3": 2.58, "Mo1–Br4": 2.57, "Mo1–Br5": 2.64}, "bader_charge_e": -1.06, "bader_charges_e": {"Mo1": 0.84, "Br2": -0.45, "Br3": -0.45, "Br4": -0.45, "Br5": -0.55}, "work_function_eV": {"the_layer_alone": 4.17, "with_it": 5.03}, "moment_of_the_cell_μB": 0.49, "wavenumbers_cm-1": "47 51 64 75 84 99 111 122 147 148 152 174 217 223 235", "to_the_nearest_spectators_Å": ["Mo1–I(l) 2.73", "Br3–I(l) 3.50", "Br2–I(l) 3.61"], "structure_Å": "Mo1 0.00 0.00 2.15; Br2 2.23 -1.20 2.54; Br3 -1.11 -2.32 2.30; Br4 -2.22 1.23 2.55; Br5 -0.03 -0.06 4.78; Mo(s) -0.93 -1.28 -0.08; Mo(s) -1.80 1.27 0.00; Mo(s) 1.81 -1.20 -0.01; Mo(s) 0.91 1.32 -0.09; Mo(s) -0.02 -3.83 0.03; I(l) 1.22 2.42 2.43; I(l) 0.09 -5.61 2.29; I(l) 3.55 -4.55 2.29"}, "doubts": ["Some of these results are doubtful; see the notes after them."], "notes_on_the_results": {"doubts": ["In rev-vdW-DF2 4 of 6 starts of MoBr4* on the clean face didn't stay as they were. The lowest of those became Mo* + 4 Br*, 1.16 eV below the given state, which may be short-lived.", "On PET-MAD 110 of 112 starts of MoBr4* on the clean face broke up, so it may split as it lands. Its state is only the lowest that stayed whole."]}, "run_times": ["a search for a fragment's layers with the learned potential PET-MAD (74 atoms): 528 s on 16 vCPUs (AMD EPYC).", "anneals by molecular dynamics, and relaxations with a learned potential, and not DFT (70 atoms): 91 s on one shared H100.", "relaxations with a learned potential, and not DFT, 2 runs (70 to 75 atoms): 1 s each on one shared H100.", "rev-vdW-DF2 relaxation of a slab in our DFT code, 10 runs (70 to 75 atoms): 46 to 1,106 s each on 16 vCPUs (AMD EPYC, Intel Xeon).", "rev-vdW-DF2 single point on a slab in our DFT code, with a search for lower electronic states, 8 runs (70 to 75 atoms): 26 to 1,065 s each on 16 vCPUs (AMD EPYC, Intel Xeon).", "a search for a fragment's poses with the learned potential PET-MAD (69 atoms): 486 s on 16 vCPUs (AMD EPYC).", "a search for a fragment's poses among spectators with the learned potential PET-MAD (75 atoms): 516 s on 16 vCPUs (AMD EPYC).", "a search for spectators' places around a held fragment with the learned potential PET-MAD (75 atoms): 92 s on 16 vCPUs (Intel Xeon).", "r²SCAN+rVV10 single point on a slab in our DFT code, with a search for lower electronic states, 4 runs (70 to 75 atoms): 209 to 726 s each on 16 vCPUs (AMD EPYC, Intel Xeon).", "optB88-vdW single point on a slab in our DFT code, with a search for lower electronic states, 4 runs (70 to 75 atoms): 52 to 528 s each on 16 vCPUs (AMD EPYC, Intel Xeon).", "RPBE single point on a slab in our DFT code, with a search for lower electronic states, 4 runs (70 to 75 atoms): 58 to 737 s each on 16 vCPUs (AMD EPYC, Intel Xeon).", "rev-vdW-DF2 force constants of an adsorbate by finite differences in our DFT code (75 atoms): 839 s on 16 vCPUs (AMD EPYC).", "rev-vdW-DF2 relaxation with a molecule's height held in our DFT code, with the learned potential PET-MAD choosing the steps, 2 runs (75 atoms): 501 to 654 s each on 16 vCPUs (Intel Xeon)."]}